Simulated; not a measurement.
{"formula": "Ag2NiRhO4", "space_group": "P2/m", "property": "surface energy and work function", "of": {"face": "(0 0 1)", "terminations": ["half a plane of Ag, with 2 O at 2.09 Å beneath it as cut", "half a plane of Ag, with 2 O at 2.09 Å beneath it as cut"]}, "method": {"name": "r²SCAN on a slab", "program": "dft", "known_error": "In our r²SCAN tests on four faces of Fe and Ni, work functions were 0.25 to 1.0 eV too low, and Fe's mean surface energy matched measurement; other magnets' are untested."}, "notes": ["The slab was started in the crystal's magnetic order, and no other was tried at the face.", "The surface stress is rough: in our test on one face of a metal, it went from 0.8 to 1.9 N/m with the mesh and the thickness.", "The moments are sizes, for each element's outermost atoms, however deep those lie. Each is within a sphere whose radius is about 0.4 of its atom's shortest bond, so a change in that bond at the face changes the value by that alone.", "The cut leaves half of one plane on each side, and a face that ends in a whole plane can have very different values.", "The slab's two sides end in the same planes, but their atoms may lie differently, so its energy and stress are their means, and any pair of numbers has one for each.", "The slab's atoms weren't shaken in DFT, so any distortion that orders the orbitals at the face may have been missed. In our tests with a U on six faces whose ions have a choice of orbitals, shaking lowered two surface energies, by 12 and 23%.", "The slab is bare and stoichiometric. A learned potential (PET-OMat) chose its cut and starting positions, from which r²SCAN relaxed it, with its middle held. A reconstruction may have been missed, and no other thickness was tried.", "The remaining notes are on the crystal's structure and ground state.", "Without a U, r²SCAN can turn an insulating oxide or halide with moments into a metal.", "r²SCAN can give a metal moments that are too large, or that the real one lacks, and can choose the wrong order."], "caution": "Some of these results are doubtful; see the notes after them.", "structure": {"cell": {"a": 5.229, "b": 2.994, "c": 6.409, "beta": 105.25}, "sites": [["Ag", "1a", 0, 0, 0], ["Ag", "1e", 0.5, 0.5, 0], ["Ni", "1f", 0, 0.5, 0.5], ["Rh", "1g", 0.5, 0, 0.5], ["O", "2m", 0.1117, 0, 0.3428], ["O", "2n", 0.3875, 0.5, 0.6661]], "relaxed_in": "r²SCAN", "starting_structure": "a guess, made by putting other elements into another crystal's structure, and relaxing or resizing it with learned potentials", "slab": {"atoms": 32, "thickness_A": 12.4, "surface_cell": {"a": 2.99, "b": 10.46, "gamma": 90.0}}}, "values": {"mean_surface_energy_J_per_m2": 1.33, "work_function_eV": [4.8, 4.72], "mean_tensile_surface_stress_averaged_over_directions_N_per_m": 1.7, "outer_atoms_move_out_from_slab_middle_A": [{"Ag": {"least": -0.25, "greatest": -0.14}}, {"Ag": {"least": 0.03, "greatest": 0.13}}], "moment_within_spheres_of_topmost_atoms_μB": [{"Ni": 1.09}, {"Ni": 1.04}], "their_moment_within_spheres_in_the_crystal_μB": [{"Ni": 1.21}, {"Ni": 1.21}]}, "ground_state": {"method": "r²SCAN", "program": "dft", "energy_above_hull_meV_per_atom": 0, "magnetic_order": "ferromagnetic"}, "notes_on_the_results": {"notes": ["Relaxing moves Ag atoms by up to 2.6 Å, so the values are of a face that has rearranged, and may no longer end as it was cut.", "The cut breaks 12.8 Ag–Ag (3.01 Å) and 12.8 Ag–O (2.07 to 2.12 Å) bonds per nm², for the two new faces together.", "In r²SCAN+U (U = 2.4 eV on Ni) the crystal is a metal. Here it's relaxed and cut without the U, which our slabs keep only for closed shells, or for magnets with a clear gap. The slab's d or f electrons may still have settled in other orbitals than the crystal's, which isn't checked directly.", "Another cut of this face gives 1.21 J/m², as the mean of its two sides."]}, "run_times": {"this_property": ["The learned potential PET-OMat, first guess at the structure, which DFT may not use (8 atoms): 8 s on 4 vCPUs (AMD EPYC).", "The learned potential PET-OMat, screening and relaxations of candidate slabs, 3 runs (at most 96 atoms): from 62 s (1 face) to 4.1 min (13 faces) on 16 vCPUs (Intel Xeon), summing to 6.5 min.", "r²SCAN relaxation in a fixed cell, 4 runs (spin-polarised, cell with vacuum): from 99 s (24 atoms, 78 k-points, 5 steps) to 6.7 min (32 atoms, 52 k-points, 17 steps) on 16 vCPUs (Intel Xeon), summing to 14 min.", "r²SCAN single point, 8 runs (spin-polarised): from 28 s (8 atoms, 1,872 k-points) to 4.9 min (40 atoms, 72 k-points, cell with vacuum) on 16 vCPUs, summing to 17 min.", "Together these used 10 vCPU-hours.", "These runs were for 4 cuts of its faces together."]}}